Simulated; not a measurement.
{"formula": "Gd4Si2O7S3", "space_group": "I4_1/amd", "property": "Mössbauer parameters", "of": {"nucleus": "155Gd"}, "method": {"name": "r²SCAN", "program": "dft", "known_error": "In our tests its isomer shifts missed 17 measured ones by 0.02 mm/s on average, of a range of 0.7."}, "notes": ["The parameters are for atoms at rest. Velocities are for the γ ray of 86.5 keV. The coupling is eQVzz, for the ground level's tabulated quadrupole moment Q of +1270 mb (Stone, IAEA, INDC(NDS)-0833, 2021). A site's number counts its element's sites in the structure's order.", "The isomer shift is against a source in SmPd₃, from the density at the nucleus by a straight line that is fitted to the measured shifts of 17 sites. Thirteen of those sites are in closely related silicides, and none is in an oxide. In our tests on three metals, Vzz was 0.4 to 1.6 times the measured one.", "Spin–orbit coupling is left out, which can move the gradients at and beside Gd. In our tests it moved some heavy elements' by next to nothing, and Bi's in Bi₂Se₃ by over half.", "The gradients are those of the magnetic state, whose order, uneven filling of the orbitals or slight distortion can give a site a gradient or an asymmetry that the structure's symmetry forbids.", "Where the asymmetry is near 1, the signs and Vzz's axis say little.", "The remaining notes are on the crystal's structure and ground state.", "The gap in r²SCAN is typically 20 to 30% too narrow, by our tests.", "r²SCAN can choose the wrong magnetic order, or give one to a crystal that really has none."], "caution": "The crystal's structure or ground state is in some doubt; see the notes after the results.", "values": {"sites": {"Gd1": {"isomer_shift_mm_per_s": 0.6, "quadrupole_coupling_mm_per_s": -3.83, "Vzz_1e21_V_per_m2": -8.7, "asymmetry": 0.92, "Vzz_axis": "at 34° to its shortest bond (to O)"}, "Gd2": {"isomer_shift_mm_per_s": 0.58, "quadrupole_coupling_mm_per_s": -7.84, "Vzz_1e21_V_per_m2": -17.8, "asymmetry": 0.07, "Vzz_axis": "at 21° to its shortest bond (to O)"}}, "mean_isomer_shift_mm_per_s": 0.59}, "structure": {"origin_choice": 2, "cell": {"a": 11.775, "c": 13.828}, "sites": [["Gd", "16g", 0.1717, 0.4217, 0.875], ["Gd", "16h", 0, 0.0135, 0.342], ["Si", "16h", 0, 0.1252, 0.0969], ["O", "8e", 0, 0.25, 0.1476], ["O", "16h", 0, 0.0198, 0.1744], ["O", "32i", 0.121, 0.1092, 0.0423], ["S", "4a", 0, 0.75, 0.125], ["S", "4b", 0, 0.25, 0.375], ["S", "16f", 0.3527, 0, 0]], "relaxed_in": "r²SCAN", "starting_structure": "a measured one from the Crystallography Open Database"}, "ground_state": {"method": "r²SCAN", "program": "dft", "energy_above_hull_meV_per_atom": 0, "magnetic_order": "ferrimagnetic", "kind_of_order_is_decided_in_this_method": false}, "notes_on_the_results": {"notes": ["No hyperfine field is given, since in our tests at Eu and Gd its contact part was 3 to 8 times the whole measured field.", "The remaining notes are on the crystal's structure and ground state.", "The magnetic order is undecided, since the lowest states are too close to rank with confidence. Its opposed Gd moments are equal, as in an antiferromagnet, and it counts as ferrimagnetic only because no symmetry relates their sites."]}, "run_times": {"this_property": ["r²SCAN single point with electric field gradients (64 atoms, 4×4×4 k-mesh, spin-polarised): 2.9 min on 16 vCPUs (AMD EPYC)."]}}